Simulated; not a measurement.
{"formula": "KNaMoO2F4", "space_group": "P4/nmm", "property": "Seebeck coefficient against doping and temperature", "of": {"carriers": "electrons"}, "method": {"name": "Boltzmann equation at a constant relaxation time, on r²SCAN's bands with spin–orbit coupling", "program": "The DFT code and BoltzTraP2 26.3.1", "known_error": "In our only tests with gaps over 1 eV in r²SCAN, on three oxides and TiCoSb, whose gaps reach 2.2 eV, it fell short of all 14 measured coefficients, typically by a third. Our checks add no k-points between the lines that a note describes, so a value can occasionally be off by several times what they show, above all where many bands cross near an edge, as in a supercell."}, "notes": ["Each mass is that of one parabolic band with as many electrons and the same conductivity or Seebeck coefficient.", "While one sign of carrier conducts, the coefficient depends on how the relaxation time changes with energy, and not on its length. The second set of values has scattering in proportion to the density of states, which in doped crystals missed measurements by more, nearly always falling short, and sometimes had the wrong sign.", "Doping only moves the Fermi level in the static crystal's bands, which is crude at 10²¹ per cm³. Phonon drag and polarons are left out, and whether the crystal can be so doped or so heated isn't calculated.", "The remaining notes are on the crystal's structure and ground state.", "The gap in r²SCAN is typically 20 to 30% too narrow, by our tests."], "caution": "Some of these results are doubtful; see the notes after them.", "structure": {"origin_choice": 2, "cell": {"a": 5.953, "c": 8.307}, "sites": [["K", "2a", 0.75, 0.25, 0], ["Na", "2c", 0.25, 0.25, 0.2755], ["Mo", "2c", 0.25, 0.25, 0.7593], ["O", "2c", 0.25, 0.25, 0.5489], ["O", "2c", 0.25, 0.25, 0.9789], ["F", "8j", 0.0206, 0.0206, 0.7673]], "relaxed_in": "r²SCAN", "starting_structure": "a calculated one from the Materials Project"}, "values": {"net_doping_per_cm3": [1e+18, 1e+19, 1e+20, 1e+21], "seebeck_coefficient_microvolt_per_K": {"300 K": [-779, -581, -382, -183], "600 K": [-808, -609, -410, -208], "900 K": [-814, -616, -417, -214]}, "seebeck_coefficient_with_scattering_by_density_of_states_microvolt_per_K": {"300 K": [-755, -556, -358, -161], "600 K": [-797, -598, -400, -198], "900 K": [-808, -610, -412, -209]}, "seebeck_coefficient_by_axis_microvolt_per_K": {"a": {"300 K": [-779, -581, -382, -183], "600 K": [-808, -609, -410, -208], "900 K": [-814, -616, -417, -214]}, "c": {"300 K": [-710, -512, -314, -115], "600 K": [-762, -564, -365, -162], "900 K": [94, -569, -384, -180]}}, "conductivity_over_relaxation_time_1e18_per_ohm_m_s": {"300 K": [0.0023, 0.023, 0.23, 2.1], "600 K": [0.0014, 0.014, 0.14, 1.3], "900 K": [0.00095, 0.0095, 0.094, 0.88]}, "conductivity_over_relaxation_time_by_axis_1e18_per_ohm_m_s": {"a": {"300 K": [0.0034, 0.034, 0.34, 3.1], "600 K": [0.002, 0.02, 0.2, 1.9], "900 K": [0.0014, 0.014, 0.14, 1.3]}, "c": {"300 K": [6.1e-06, 6.1e-05, 0.00059, 0.0042], "600 K": [2.3e-06, 2.3e-05, 0.00023, 0.0019], "900 K": [2.1e-06, 1.3e-05, 0.00013, 0.0011]}}, "undoped_seebeck_coefficient_microvolt_per_K": {"900 K": 313}, "undoped_seebeck_coefficient_with_scattering_by_density_of_states_microvolt_per_K": {"900 K": 360}, "undoped_seebeck_coefficient_by_axis_microvolt_per_K": {"a": {"900 K": -736}, "c": {"900 K": 1181}}, "undoped_conductivity_over_relaxation_time_1e18_per_ohm_m_s": {"900 K": 3.6e-05}, "undoped_conductivity_over_relaxation_time_by_axis_1e18_per_ohm_m_s": {"a": {"900 K": 2.4e-05}, "c": {"900 K": 5.8e-05}}, "undoped_carriers_of_each_sign_per_cm3": {"900 K": 1.4e+16}, "fermi_level_above_the_conduction_band_bottom_eV": {"300 K": [-0.19, -0.13, -0.07, 0.0], "600 K": [-0.42, -0.3, -0.18, -0.06], "900 K": [-0.66, -0.48, -0.3, -0.12]}, "conductivity_mass_in_electron_masses": {"300 K": [12, 12, 12, 14], "600 K": [21, 21, 21, 22], "900 K": [30, 30, 30, 32]}, "seebeck_mass_in_electron_masses": {"300 K": [9.1, 9.1, 9.1, 8.3], "600 K": [5.7, 5.7, 5.6, 5.1], "900 K": [4.0, 4.0, 4.0, 3.6]}, "highest_power_factor_over_relaxation_time_1e10_W_per_m_K2_s": {"300 K": 7.0, "600 K": 5.4, "900 K": 4.0}, "doping_at_that_power_factor_per_cm3": {"300 K": 9e+20, "600 K": 1e+21, "900 K": 1e+21}, "seebeck_coefficient_at_that_power_factor_microvolt_per_K": {"300 K": -190, "600 K": -208, "900 K": -214}, "gap_of_these_bands_eV": 1.97}, "ground_state": {"method": "r²SCAN", "program": "dft", "energy_above_hull_meV_per_atom": 158, "magnetic_order": "none"}, "notes_on_the_results": {"notes": ["The electrons are so heavy that they may hop rather than move in bands, which the calculation assumes.", "The bands have a gap of 1.97 eV, against a gap of 1.97 eV without spin–orbit coupling.", "Within 0.3 eV of their bottom, the conduction bands have minima at Z (one valley) and at Γ (one valley, 0.01 eV higher). Valleys with a barrier of under 15 meV between them count as one. Where two bands cross, the interpolation can make the crossing look like a valley.", "The sums count the calculated bands' states within 1.2 eV of the band edges, with BoltzTraP2's limit on the Fermi function's argument (fd._FD_XMAX) set to 60. For the second set, our script finds the mean squared velocity at each energy in bins of 0.005 meV, on up to eight randomly shifted k-meshes.", "BoltzTraP2 interpolated the bands from 154 k-points that symmetry leaves distinct, and misses further points near the edges by about 1 meV. The crystal's lattice planes lie up to 8.3 Å apart, so each k-point near a band edge was put on a line of 12 across the zone, at right angles to those planes. As a check, the sums were repeated with lines of half as many, and with a Fourier series that is smoother from one line to the next, each time with other random shifts. That changes the given tables of Seebeck coefficients and conductivities by 2% or less, with a coefficient's size taken as at least 86 μV/K and at most 500.", "The undoped values hang on the gap, and the coefficient above all on the assumption that electrons and holes have the same relaxation time. At 900 K they hold only for a perfect crystal, since a real one's defects can outnumber so few carriers. At 300 and 600 K so few carriers cross the gap that they aren't given.", "The values without an axis are for grains of all orientations side by side. It can conduct under 5% as well along c as it does at best, so the coefficient there is of little use.", "The highest power factor is sought among the dopings of 10¹⁷ to 10²¹ per cm³ that give the coefficient the carriers' own sign, and leave the Fermi level within 0.5 eV of the gap. At 600 and 900 K it is still rising at one of those limits."]}, "run_times": {"this_property": ["r²SCAN+SOC single point with band energies, 2 runs (18 atoms, 36 k-points): 16 s (bands at 24 k-points) and 18 s (bands at 45 k-points) on 16 vCPUs (AMD EPYC).", "r²SCAN+SOC single point with band energies (18 atoms, 36 k-points, bands at 123 k-points): 68 s on 16 vCPUs (Intel Xeon).", "BoltzTraP2, band interpolation and Boltzmann transport, 3 runs (18 atoms, 8 bands): from 8 s (154 irreducible k-points) to 9 s (82 irreducible k-points) on 4 vCPUs (AMD EPYC), summing to 25 s.", "BoltzTraP2, band interpolation and search for valleys (18 atoms, 8 bands, 37 irreducible k-points): 2 s on 4 vCPUs (Intel Xeon).", "Together these used 29 vCPU-minutes."]}}